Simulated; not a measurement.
{"material": "NbCr₂ on c-BN(110)", "family": "contacts to nitride semiconductors", "design": {"semiconductor": "c-BN", "face": "(110)", "contact": "NbCr2"}, "name": "NbCr₂ on c-BN(110)", "semiconductor": "c-BN", "semiconductor_face": "(110)", "contact": "NbCr2", "contact_structure": "relaxed from COD 1524739", "contact_space_group": "Fd-3m", "spin": "none, so any magnetic order is left out", "terminating_element": null, "segregated_element": null, "method": "Periodic cells of alternating semiconductor and contact, each with two interfaces and its own orientation of the contact, which takes the strain. The learned potential PET-MAD chose each cell's endings and arrangement. Our DFT code then relaxed all but the semiconductor's middle in r²SCAN (PAW, 480 eV). A barrier joins r²SCAN's Fermi level to the bulk's HSE06 band edges through the electrostatic potential in that middle, with spin–orbit coupling in the valence edge. It and the interface energy are means of the cell's two interfaces. The interface energy is against the bulk semiconductor and the strained contact, whose strain energy is the learned potential's, at the chemical potentials given, which are in the middle of any range that is left free, and against the pure element for any added atoms. That with no reservoir has each cell at the potentials that favour it least, of those that the two crystals allow. A relaxation has settled once its forces are under 0.12 eV/Å and the next step promises under 0.03 eV, or once they are under 0.35 eV/Å and two steps have gained under 0.03 eV.", "check_against_measurements": {"summary": "This method failed its comparison with measurements on such contacts. Against published electron barriers of 13 contacts on GaN and AlN, it was 1.16 eV off (root mean square), though studies of n-type and p-type layers differ by more than that among themselves. Within one study, the difference between two contacts was 1.00 eV off, which is worse than the 0.42 eV of predicting none. AlGaN₂, BN, most compounds and interface energies are unchecked. That comparison came before the search was made to favour stoichiometric faces, and a rerun of most of its cases was still worse than predicting none. The calculated gaps of GaN and AlN are 3.15 and 5.61 eV, against a measured 3.43 (Liu et al., MRS Proceedings) and 6.02 (Physical Review B 82, 075208, 2010). So these values are this method's, and aren't known to be a real contact's.", "properties": {}}, "notes": ["with one cell, the barrier is that of the arrangement found, and another search could give a different one", "every interface is clean and at 0 K; the search lets the outer 3 to 4 Å of each crystal mix, which for a reactive metal can take up most or all of the contact, as that may be only 11 Å thick", "the search is short and can miss the lowest arrangement, and the barriers have no image lowering or band bending", "the k-mesh is shifted to leave out the zone's centre, so states at a band's very edge aren't sampled; a negative barrier means that the Fermi level lies in the band, and its size is rough", "VASP supplied the band edges' small steps from the k-mesh to the true extrema, and the spin–orbit shift", "in choosing the cells, any more or less N than a stoichiometric face has was priced at whichever end of the semiconductor's range of chemical potentials favours it least"], "electron_barrier_eV": 2.81, "hole_barrier_eV": 2.97, "hse06_band_gap_eV": 5.78, "interface_energy_J_per_m2": 3.56, "interface_energy_with_no_reservoir_J_per_m2": 3.56, "values_are": "means over the cells", "cells_without_a_result": 0, "barrier_standard_error_eV": 0.27, "barrier_standard_error_is": "from the 0.27 eV by which such a contact's cells usually scatter", "chemical_potentials_against_the_elements_eV": {"B": -1.32, "N": -1.32, "Nb": -0.04, "Cr": -0.02}, "cells": [{"contact_face": "(110)", "contact_strains_percent": [4.5, 4.5], "area_angstrom2": 36.9, "formula": "B64Cr22N64Nb12", "electron_barrier_eV": 2.81, "hole_barrier_eV": 2.97, "interface_energy_J_per_m2": 3.56, "k_mesh": [6, 4, 1], "largest_force_eV_per_angstrom": 0.255, "relaxation_settled": true, "thickest_mixed_layer_angstrom": 0.0, "contact_atoms": 34, "contact_atoms_over_3.6_angstrom_from_the_semiconductors": 22, "structure_from_the_learned_potential": {"lattice_angstrom": [[5.11, 0.0, 0.0], [0.0, 7.227, 0.0], [-1.251, 1.8, 34.525]], "species": ["Nb", "Cr", "Cr", "Nb", "Cr", "Cr", "Nb", "Nb", "Cr", "Cr", "N", "N", "B", "B", "N", "N", "B", "B", "N", "N", "B", "B", "N", "B", "B", "N", "N", "N", "B", "B", "N", "N", "B", "B", "B", "B", "N", "N", "B", "N", "B", "N", "N", "N", "B", "B", "N", "B", "N", "B", "N", "N", "N", "N", "B", "B", "B", "B", "N", "N", "N", "N", "B", "B", "B", "B", "N", "N", "N", "N", "B", "B", "B", "B", "N", "N", "N", "N", "B", "B", "B", "B", "N", "N", "N", "N", "B", "B", "B", "B", "N", "N", "N", "N", "B", "B", "B", "B", "B", "N", "N", "B", "B", "N", "B", "N", "N", "B", "B", "B", "N", "N", "N", "B", "B", "B", "N", "B", "B", "N", "N", "N", "N", "B", "B", "N", "B", "B", "N", "N", "B", "B", "N", "N", "B", "B", "N", "N", "Cr", "Cr", "Nb", "Nb", "Cr", "Cr", "Nb", "Cr", "Cr", "Nb", "Cr", "Cr", "Cr", "Cr", "Nb", "Nb", "Cr", "Cr", "Cr", "Cr", "Nb", "Nb", "Cr", "Cr"], "cartesian_positions_angstrom": [[1.284, 1.746, -13.794], [5.118, 6.308, -13.769], [2.553, 6.307, -13.769], [3.84, 3.541, -13.72], [1.303, 4.417, -12.58], [3.848, 1.009, -12.47], [3.889, 5.564, -11.574], [1.301, 7.132, -11.451], [0.103, 2.568, -11.408], [2.463, 2.567, -11.406], [2.546, 6.223, -9.599], [0.015, 6.215, -9.597], [1.285, 1.89, -9.533], [3.839, 1.908, -9.508], [2.572, 2.697, -9.476], [5.108, 2.695, -9.476], [1.282, 5.476, -9.404], [3.832, 5.444, -9.374], [3.832, 0.858, -8.363], [1.275, 0.867, -8.336], [2.554, -0.004, -8.312], [5.109, -0.008, -8.315], [1.27, 4.478, -8.301], [5.098, 3.606, -8.261], [2.554, 3.607, -8.26], [3.825, 4.493, -8.238], [2.545, 6.322, -7.023], [0.002, 6.321, -7.024], [1.273, 1.798, -7.01], [3.831, 1.794, -7.007], [2.552, 2.687, -7.009], [-0.004, 2.694, -7.004], [1.275, 5.421, -6.992], [3.83, 5.428, -6.973], [2.555, -0.001, -5.735], [5.11, -0.005, -5.735], [1.275, 0.892, -5.753], [3.833, 0.895, -5.741], [2.552, 3.6, -5.732], [1.275, 4.508, -5.742], [5.108, 3.604, -5.725], [3.828, 4.506, -5.733], [5.105, 6.315, -4.47], [2.554, 6.319, -4.472], [3.826, 1.81, -4.456], [1.275, 1.8, -4.464], [2.545, 2.704, -4.469], [1.278, 5.421, -4.46], [-0.002, 2.698, -4.467], [3.829, 5.417, -4.459], [3.832, 4.517, -3.194], [3.832, 0.903, -3.194], [1.278, 4.517, -3.194], [1.278, 0.903, -3.194], [0.0, 0.0, -3.194], [0.0, 3.613, -3.194], [2.555, 0.0, -3.194], [2.555, 3.613, -3.194], [0.0, 6.323, -1.916], [0.0, 2.71, -1.916], [2.555, 6.323, -1.916], [2.555, 2.71, -1.916], [1.278, 1.807, -1.916], [1.278, 5.42, -1.916], [3.832, 1.807, -1.916], [3.832, 5.42, -1.916], [1.278, 0.903, -0.639], [1.278, 4.517, -0.639], [3.832, 0.903, -0.639], [3.832, 4.517, -0.639], [2.555, 3.613, -0.639], [2.555, 7.227, -0.639], [5.11, 3.613, -0.639], [5.11, 7.227, -0.639], [2.555, 2.71, 0.639], [2.555, 6.323, 0.639], [0.0, 2.71, 0.639], [0.0, 6.323, 0.639], [3.832, 5.42, 0.639], [3.832, 1.807, 0.639], [1.278, 5.42, 0.639], [1.278, 1.807, 0.639], [3.832, 4.517, 1.916], [3.832, 0.903, 1.916], [1.278, 4.517, 1.916], [1.278, 0.903, 1.916], [0.0, 0.0, 1.916], [0.0, 3.613, 1.916], [2.555, 0.0, 1.916], [2.555, 3.613, 1.916], [0.0, 6.323, 3.194], [0.0, 2.71, 3.194], [2.555, 6.323, 3.194], [2.555, 2.71, 3.194], [1.278, 1.807, 3.194], [1.278, 5.42, 3.194], [3.832, 1.807, 3.194], [3.832, 5.42, 3.194], [-0.0, 3.611, 4.461], [1.276, 0.893, 4.464], [3.833, 4.515, 4.474], [5.112, -0.006, 4.462], [2.56, 3.611, 4.462], [3.834, 0.895, 4.471], [2.555, -0.003, 4.463], [1.28, 4.508, 4.473], [5.109, 2.702, 5.734], [1.275, 1.793, 5.727], [3.832, 5.422, 5.74], [3.836, 1.795, 5.735], [5.114, 6.314, 5.751], [2.554, 2.697, 5.744], [2.553, 6.318, 5.751], [1.282, 5.413, 5.742], [5.114, 3.611, 6.982], [2.559, 3.62, 6.989], [1.279, 0.885, 7.009], [5.111, -0.008, 7.01], [2.556, -0.01, 7.014], [3.832, 0.882, 7.01], [3.836, 4.513, 7.021], [1.28, 4.509, 7.029], [5.118, 2.682, 8.248], [1.279, 1.802, 8.264], [3.841, 1.802, 8.266], [2.558, 2.678, 8.297], [1.28, 5.415, 8.313], [3.839, 5.412, 8.316], [2.557, 6.285, 8.336], [5.113, 6.284, 8.361], [-0.003, 3.639, 9.381], [2.559, 3.672, 9.407], [3.854, 0.887, 9.48], [1.276, 0.891, 9.479], [5.12, 0.101, 9.51], [2.564, 0.083, 9.533], [3.818, 4.421, 9.602], [1.29, 4.412, 9.598], [1.382, 0.745, 11.408], [3.729, 0.774, 11.415], [2.518, 5.332, 11.454], [5.015, 3.762, 11.576], [5.11, 6.43, 12.48], [2.54, 2.614, 12.588], [0.022, 1.734, 13.729], [3.858, 4.497, 13.775], [1.313, 4.496, 13.776], [2.578, 7.162, 13.805], [0.032, 6.264, 14.926], [2.584, 2.638, 14.924], [1.302, 0.833, 16.1], [3.868, 0.832, 16.1], [0.034, 3.557, 16.088], [2.592, 5.324, 16.103], [2.586, 2.632, 17.258], [0.032, 6.247, 17.281], [3.86, 4.444, 18.432], [1.315, 4.445, 18.433], [2.585, 7.169, 18.445], [0.029, 1.709, 18.43], [0.032, 6.248, 19.616], [2.584, 2.652, 19.611]]}, "structure_relaxed_in_r2scan": {"lattice_angstrom": [[5.11, 0.0, 0.0], [0.0, 7.227, 0.0], [-1.213, 1.707, 34.464]], "species": ["Nb", "Cr", "Cr", "Nb", "Cr", "Cr", "Nb", "Nb", "Cr", "Cr", "N", "N", "B", "B", "N", "N", "B", "B", "N", "N", "B", "B", "N", "B", "B", "N", "N", "N", "B", "B", "N", "N", "B", "B", "B", "B", "N", "N", "B", "N", "B", "N", "N", "N", "B", "B", "N", "B", "N", "B", "N", "N", "N", "N", "B", "B", "B", "B", "N", "N", "N", "N", "B", "B", "B", "B", "N", "N", "N", "N", "B", "B", "B", "B", "N", "N", "N", "N", "B", "B", "B", "B", "N", "N", "N", "N", "B", "B", "B", "B", "N", "N", "N", "N", "B", "B", "B", "B", "B", "N", "N", "B", "B", "N", "B", "N", "N", "B", "B", "B", "N", "N", "N", "B", "B", "B", "N", "B", "B", "N", "N", "N", "N", "B", "B", "N", "B", "B", "N", "N", "B", "B", "N", "N", "B", "B", "N", "N", "Cr", "Cr", "Nb", "Nb", "Cr", "Cr", "Nb", "Cr", "Cr", "Nb", "Cr", "Cr", "Cr", "Cr", "Nb", "Nb", "Cr", "Cr", "Cr", "Cr", "Nb", "Nb", "Cr", "Cr"], "cartesian_positions_angstrom": [[1.266, 1.892, -13.799], [5.121, 6.428, -13.757], [2.531, 6.447, -13.748], [3.819, 3.685, -13.71], [1.324, 4.539, -12.534], [3.862, 1.174, -12.485], [3.982, 5.685, -11.599], [1.344, 7.217, -11.428], [0.197, 2.695, -11.373], [2.378, 2.68, -11.368], [2.537, 6.279, -9.595], [0.018, 6.279, -9.59], [1.282, 1.906, -9.525], [3.834, 1.923, -9.506], [2.568, 2.723, -9.468], [5.105, 2.716, -9.47], [1.273, 5.467, -9.512], [3.827, 5.469, -9.421], [3.831, 0.883, -8.355], [1.274, 0.881, -8.333], [2.552, 0.009, -8.347], [5.107, 0.005, -8.346], [1.275, 4.516, -8.315], [5.106, 3.642, -8.289], [2.555, 3.641, -8.283], [3.83, 4.527, -8.258], [2.553, 6.338, -7.028], [-0.004, 6.333, -7.024], [1.275, 1.806, -7.03], [3.832, 1.81, -7.028], [2.552, 2.71, -7.014], [-0.0, 2.717, -7.017], [1.276, 5.442, -7.023], [3.828, 5.44, -6.992], [2.555, 0.002, -5.75], [5.112, 0.006, -5.754], [1.28, 0.903, -5.75], [3.831, 0.902, -5.75], [2.552, 3.615, -5.748], [1.273, 4.52, -5.752], [5.108, 3.611, -5.743], [3.833, 4.519, -5.731], [5.112, 6.324, -4.476], [2.557, 6.32, -4.471], [3.831, 1.808, -4.469], [1.279, 1.804, -4.469], [2.552, 2.71, -4.472], [1.279, 5.419, -4.471], [0.002, 2.706, -4.468], [3.835, 5.421, -4.462], [3.832, 4.517, -3.194], [3.832, 0.903, -3.194], [1.278, 4.517, -3.194], [1.278, 0.903, -3.194], [0.0, 0.0, -3.194], [0.0, 3.613, -3.194], [2.555, 0.0, -3.194], [2.555, 3.613, -3.194], [0.0, 6.323, -1.916], [0.0, 2.71, -1.916], [2.555, 6.323, -1.916], [2.555, 2.71, -1.916], [1.278, 1.807, -1.916], [1.278, 5.42, -1.916], [3.832, 1.807, -1.916], [3.832, 5.42, -1.916], [1.278, 0.903, -0.639], [1.278, 4.517, -0.639], [3.832, 0.903, -0.639], [3.832, 4.517, -0.639], [2.555, 3.613, -0.639], [2.555, 7.227, -0.639], [5.11, 3.613, -0.639], [5.11, 7.227, -0.639], [2.555, 2.71, 0.639], [2.555, 6.323, 0.639], [0.0, 2.71, 0.639], [0.0, 6.323, 0.639], [3.832, 5.42, 0.639], [3.832, 1.807, 0.639], [1.278, 5.42, 0.639], [1.278, 1.807, 0.639], [3.832, 4.517, 1.916], [3.832, 0.903, 1.916], [1.278, 4.517, 1.916], [1.278, 0.903, 1.916], [0.0, 0.0, 1.916], [0.0, 3.613, 1.916], [2.555, 0.0, 1.916], [2.555, 3.613, 1.916], [0.0, 6.323, 3.194], [0.0, 2.71, 3.194], [2.555, 6.323, 3.194], [2.555, 2.71, 3.194], [1.278, 1.807, 3.194], [1.278, 5.42, 3.194], [3.832, 1.807, 3.194], [3.832, 5.42, 3.194], [0.0, 3.609, 4.466], [1.277, 0.9, 4.473], [3.836, 4.517, 4.475], [5.109, -0.003, 4.472], [2.558, 3.612, 4.471], [3.83, 0.898, 4.47], [2.553, -0.003, 4.469], [1.278, 4.512, 4.474], [5.105, 2.708, 5.738], [1.273, 1.802, 5.746], [3.831, 5.419, 5.757], [3.828, 1.8, 5.744], [5.111, 6.317, 5.755], [2.552, 2.707, 5.751], [2.553, 6.317, 5.746], [1.279, 5.415, 5.756], [5.108, 3.624, 7.0], [2.552, 3.626, 7.02], [1.276, 0.898, 7.016], [5.109, -0.005, 7.032], [2.554, -0.008, 7.025], [3.832, 0.896, 7.013], [3.83, 4.519, 7.032], [1.275, 4.517, 7.03], [5.11, 2.704, 8.263], [1.275, 1.82, 8.29], [3.834, 1.816, 8.29], [2.555, 2.694, 8.31], [1.278, 5.412, 8.348], [3.831, 5.416, 8.352], [2.553, 6.291, 8.327], [5.11, 6.291, 8.356], [0.008, 3.651, 9.423], [2.561, 3.648, 9.501], [3.838, 0.889, 9.475], [1.263, 0.895, 9.473], [5.107, 0.096, 9.511], [2.55, 0.08, 9.526], [3.815, 4.457, 9.593], [1.298, 4.454, 9.6], [1.454, 0.822, 11.375], [3.633, 0.846, 11.379], [2.475, 5.377, 11.432], [4.923, 3.828, 11.607], [5.069, 6.539, 12.49], [2.496, 2.68, 12.547], [0.011, 1.812, 13.719], [3.818, 4.558, 13.76], [1.295, 4.581, 13.748], [2.564, 7.246, 13.808], [0.028, 6.355, 14.871], [2.574, 2.727, 14.899], [1.31, 0.945, 16.063], [3.866, 0.931, 16.068], [0.055, 3.654, 16.065], [2.611, 5.416, 16.092], [2.585, 2.746, 17.24], [0.034, 6.358, 17.23], [3.864, 4.53, 18.405], [1.311, 4.543, 18.408], [2.567, 7.253, 18.405], [0.011, 1.79, 18.382], [0.044, 6.314, 19.572], [2.591, 2.716, 19.604]]}}], "run_times": ["structure search with the learned potential PET-MAD (162 atoms): 976 s on 16 vCPUs (AMD EPYC).", "r²SCAN relaxation in our DFT code (162 atoms): 378 s on 16 vCPUs (Intel Xeon).", "r²SCAN single point in our DFT code (162 atoms): 891 s on 16 vCPUs (Intel Xeon)."]}